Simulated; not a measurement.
{"material": "amorphous SiO₂/largely crystalline HfO₂ with an oxide layer of 75% P and 25% Po", "family": "dipole layers between amorphous silica and largely crystalline hafnia", "design": {"dopant": "P", "codopant": "Po", "share": 25}, "added_cations_1e14_per_cm2": {"P": 5.44, "Po": 1.81}, "method": "Learned potentials made this structure. NEP89 quenched the two films, and PET-MAD relaxed them, and then, with every mass set to 25 u, melted the middle of the stack at 5000 K, held it at 3200 K for 4.5 ps, cooled it to 1400 K in 9 ps and then to 100 K, and relaxed it. r²SCAN at 500 eV (PAW, Γ point, dipole correction) then relaxed it for up to 12 steps, towards 0.12 eV/Å. Atoms tagged 0 stayed where the potentials put them, and those tagged 2 moved as one body. The undoped stacks' and crystalline oxides' values were calculated beforehand in the DFT code, with the same PAW files. A threshold shift is the vacuum step of a blank, which is the same stack with a layer of HfO₂, less this stack's. In trials with P alone, no chain of bonds joined the silica to the hafnia in 3 of 16 cells. The shift of such a cell is that of two separate faces with the oxide between them, and not of a bonded gate stack.", "check_against_measurements": "This method missed its check: for six elements, differences between mean shifts were 0.32 V off, where 0.25 was allowed and predicting no change gives 0.44. That supports a large change's direction, and not its size. The other quantities are unchecked. No measured shift was compared for P. No measured shift was compared for Po.", "limits": "There is no silicon channel, gate metal or fixed charge, and the layer was put at the interface by hand. The potentials have no explicit long-range electrostatics. PET-MAD's energies favour large dipoles more than r²SCAN's do, so it probably exaggerates differences between layers. The slab's free faces can set its gap. The melt's height is fixed by an assumed volume for each oxide, which the added thickness mostly repeats.", "note": "This is one small glass. Its step scatters from glass to glass by 0.6 to 1.2 V, depending on the layer, so only the mean of many is a prediction. A state's shares are as the DFT code divides it among the atoms, and another division would give other shares.", "zero_of_the_shifts": "The blank only adds HfO₂ to HfO₂, which should shift nothing, yet its vacuum step lies 0.26 ± 0.05 V from that of the stack with no layer, for an unknown cause. So the zero of these shifts is unsure by about that much, and those from the blank were mostly more negative than the measured ones.", "threshold_shift_of_all_cells_V": {"mean": -1.216, "standard_error": 0.086, "cells": 121, "mean_from_the_stack_with_no_layer": -0.967}, "r2SCAN": {"vacuum_step_hafnia_less_silica_eV": -0.471, "slab_gap_eV": 1.97, "highest_filled_state_shares": {"O": 0.96, "Si": 0.0, "Hf": 0.03, "P": 0.0, "Po": 0.0}, "lowest_empty_state_shares": {"O": 0.45, "Si": 0.0, "Hf": 0.01, "P": 0.02, "Po": 0.51}, "threshold_shift_V": -0.62, "largest_force_left_eV_per_angstrom": 0.11, "dopants": {"P": {"effective_coordination_number": 3.81, "oxygen_bond_angstrom": 1.534, "share_of_its_oxygens_on_Si": 0.05, "share_of_its_oxygens_on_Hf": 0.73}, "Po": {"effective_coordination_number": 3.22, "oxygen_bond_angstrom": 2.057, "share_of_its_oxygens_on_Si": 0.0, "share_of_its_oxygens_on_Hf": 0.71}}, "Si_O_Si_bridges": 47, "oxygens_on_one_Si": 2, "O_O_bonds": 0}, "structure_from_the_learned_potentials": {"cell_angstrom": [10.5, 10.5, 30.0], "elements": "O O O Si O O Si Si O O O O O O Si O O Si Si O O O Si O O Si Si Si Si O O O Si Si O O O O O O O O O Si O Si O O O O O O Si Si Si O Si O Si O Si O O Si O Si Si O O O O O O O Hf Hf O O O Hf O O O Hf O Hf Hf O O O O Hf O Hf O O Hf O Hf O Hf O O Hf O Hf O O O O O O Hf O O O O Hf Hf Hf O O O O O Hf O Hf O O O Hf Hf Hf O O Hf O Hf O O O O O O O O P O O P O O O P O O O O O Po O O P O O O O Po P P", "tags": "010101000100110001111001111100000010100001110011001100111000000011110011212111122111122221111111211112222122122221112211222111121211211221221121111111111111111111111111111", "positions_angstrom": [[1.491, 1.993, 8.625], [1.639, 4.042, 10.019], [9.067, 2.102, 5.12], [4.933, 9.397, 11.33], [9.126, 8.83, 7.277], [1.631, 3.567, 14.524], [10.117, 4.784, 8.001], [3.852, 3.66, 6.288], [1.049, 8.034, 7.344], [3.708, 8.752, 12.188], [8.272, 7.332, 5.277], [5.706, 0.946, 7.846], [7.583, 2.187, 9.472], [0.675, 10.03, 8.596], [5.2, 6.271, 6.903], [8.322, 10.027, 5.082], [3.523, 3.583, 7.849], [0.883, 0.794, 9.518], [0.706, 6.161, 12.848], [2.151, 6.755, 12.46], [8.894, 9.22, 11.67], [2.605, 4.09, 5.376], [10.39, 8.672, 8.28], [1.969, 0.581, 10.691], [9.959, 6.938, 12.162], [8.7, 1.961, 10.641], [7.61, 10.085, 11.296], [0.204, 4.217, 10.76], [1.323, 4.971, 5.751], [8.034, 4.657, 5.473], [4.728, 7.453, 5.897], [4.507, 6.543, 8.35], [7.152, 0.854, 8.598], [3.943, 8.838, 6.193], [2.669, 7.627, 9.982], [4.949, 4.838, 6.199], [9.939, 5.027, 9.575], [9.481, 3.463, 7.297], [6.614, 1.457, 5.401], [8.233, 0.871, 7.379], [0.058, 4.29, 5.011], [7.311, 10.134, 9.67], [0.619, 4.705, 12.234], [3.928, 7.901, 8.995], [1.112, 4.947, 7.379], [1.286, 8.006, 5.731], [9.9, 1.033, 10.078], [3.602, 2.557, 10.285], [4.82, 10.1, 5.766], [6.773, 6.34, 7.164], [9.513, 3.208, 11.203], [9.972, 7.926, 9.644], [9.26, 3.594, 5.68], [5.319, 1.043, 6.256], [2.61, 3.094, 9.115], [4.602, 0.44, 11.1], [3.272, 1.334, 11.307], [9.29, 6.03, 7.362], [9.034, 8.709, 5.653], [0.013, 8.662, 5.003], [8.076, 6.075, 6.28], [2.578, 8.879, 5.343], [1.52, 6.485, 5.254], [8.101, 0.973, 5.756], [3.785, 4.992, 14.338], [2.407, 8.042, 11.53], [10.064, 8.254, 11.227], [1.021, 8.88, 11.576], [3.565, 8.89, 7.772], [4.25, 2.17, 5.86], [2.953, 1.53, 12.876], [7.918, 1.103, 11.783], [6.899, 5.432, 24.29], [1.056, 10.342, 20.829], [4.187, 5.669, 24.39], [4.533, 9.698, 20.479], [8.846, 8.233, 19.079], [3.455, 1.066, 20.119], [0.394, 9.743, 18.518], [4.304, 1.766, 24.43], [8.211, 0.317, 24.432], [10.474, 1.973, 19.066], [7.963, 3.854, 21.273], [9.933, 9.142, 20.576], [8.696, 9.018, 16.685], [6.969, 7.359, 23.604], [1.405, 3.625, 22.821], [5.266, 7.382, 24.823], [10.485, 3.549, 24.409], [10.353, 7.352, 21.024], [2.29, 2.912, 18.636], [1.76, 0.867, 18.959], [4.899, 6.347, 17.022], [4.709, 6.739, 15.242], [8.24, 1.371, 22.046], [4.005, 9.805, 18.374], [9.562, 9.139, 24.225], [2.532, 7.339, 21.642], [5.848, 6.5, 18.779], [6.854, 2.045, 16.212], [7.248, 2.132, 20.476], [8.028, 8.117, 24.997], [8.314, 6.242, 22.459], [9.177, 5.168, 23.984], [5.694, 2.015, 22.997], [3.95, 3.077, 19.836], [2.718, 2.175, 23.348], [4.897, 5.456, 22.575], [5.048, 8.569, 9.946], [2.333, 5.081, 23.827], [2.982, 0.058, 24.589], [8.486, 9.072, 22.515], [6.389, 3.937, 22.842], [10.036, 4.838, 19.11], [3.482, 9.814, 22.198], [2.796, 4.034, 21.202], [10.26, 6.828, 24.47], [4.177, 8.996, 24.059], [1.204, 4.714, 18.107], [0.09, 10.07, 16.632], [4.634, 3.716, 24.904], [5.495, 0.076, 24.55], [8.022, 3.356, 23.888], [3.783, 10.415, 15.312], [7.378, 6.121, 19.88], [9.1, 5.638, 20.648], [5.605, 3.116, 20.979], [9.388, 1.861, 23.767], [2.214, 5.905, 19.225], [0.209, 0.411, 24.377], [4.734, 4.951, 19.372], [2.556, 1.285, 14.805], [6.831, 0.176, 22.924], [3.474, 6.002, 20.693], [0.144, 3.497, 16.572], [2.88, 7.409, 24.285], [1.691, 0.279, 22.856], [4.762, 7.628, 20.06], [1.297, 6.886, 23.078], [5.802, 8.83, 22.656], [0.388, 1.921, 22.325], [0.06, 5.11, 22.325], [0.839, 8.855, 23.193], [6.133, 0.305, 20.838], [6.779, 4.374, 17.219], [6.373, 9.359, 12.049], [3.717, 2.751, 15.491], [9.184, 1.487, 18.458], [0.691, 6.543, 16.881], [8.115, 2.723, 18.446], [0.146, 3.064, 15.124], [5.535, 8.517, 15.487], [6.598, 5.845, 14.699], [9.48, 3.659, 14.388], [3.0, 4.099, 15.258], [1.748, 0.698, 16.873], [2.634, 4.748, 16.542], [0.387, 1.544, 14.849], [0.565, 6.243, 14.47], [2.706, 7.292, 15.393], [8.118, 5.293, 15.793], [5.709, 2.405, 18.475], [6.587, 8.656, 18.168], [1.212, 7.168, 15.608], [9.26, 1.064, 17.018], [7.768, 6.766, 17.329], [0.634, 8.581, 15.371], [8.468, 0.541, 19.425], [5.23, 10.092, 16.721], [8.04, 8.249, 17.799], [6.748, 2.831, 17.445]]}, "structure_after_r2SCAN": {"cell_angstrom": [10.5, 10.5, 30.0], "elements": "O O O Si O O Si Si O O O O O O Si O O Si Si O O O Si O O Si Si Si Si O O O Si Si O O O O O O O O O Si O Si O O O O O O Si Si Si O Si O Si O Si O O Si O Si Si O O O O O O O Hf Hf O O O Hf O O O Hf O Hf Hf O O O O Hf O Hf O O Hf O Hf O Hf O O Hf O Hf O O O O O O Hf O O O O Hf Hf Hf O O O O O Hf O Hf O O O Hf Hf Hf O O Hf O Hf O O O O O O O O P O O P O O O P O O O O O Po O O P O O O O Po P P", "tags": "010101000100110001111001111100000010100001110011001100111000000011110011212111122111122221111111211112222122122221112211222111121211211221221121111111111111111111111111111", "positions_angstrom": [[1.491, 1.993, 8.625], [1.631, 4.029, 10.023], [9.067, 2.102, 5.12], [4.944, 9.397, 11.317], [9.126, 8.83, 7.277], [1.719, 3.544, 14.556], [10.117, 4.784, 8.001], [3.852, 3.66, 6.288], [1.049, 8.034, 7.344], [3.718, 8.754, 12.17], [8.272, 7.332, 5.277], [5.706, 0.946, 7.846], [7.577, 2.181, 9.48], [0.661, 10.033, 8.607], [5.2, 6.271, 6.903], [8.322, 10.027, 5.082], [3.523, 3.583, 7.849], [0.89, 0.796, 9.523], [0.746, 6.144, 12.837], [2.187, 6.725, 12.42], [8.902, 9.198, 11.661], [2.605, 4.09, 5.376], [10.39, 8.672, 8.28], [1.986, 0.576, 10.684], [9.993, 6.918, 12.154], [8.698, 1.961, 10.649], [7.621, 10.072, 11.293], [0.196, 4.208, 10.764], [1.323, 4.971, 5.751], [8.034, 4.657, 5.473], [4.728, 7.453, 5.897], [4.507, 6.543, 8.35], [7.152, 0.854, 8.598], [3.943, 8.838, 6.193], [2.67, 7.638, 9.97], [4.949, 4.838, 6.199], [9.944, 5.023, 9.575], [9.481, 3.463, 7.297], [6.614, 1.457, 5.401], [8.233, 0.871, 7.379], [0.058, 4.29, 5.011], [7.325, 10.131, 9.665], [0.634, 4.684, 12.236], [3.934, 7.903, 8.992], [1.112, 4.947, 7.379], [1.286, 8.006, 5.731], [9.915, 1.054, 10.097], [3.61, 2.561, 10.275], [4.82, 10.1, 5.766], [6.773, 6.34, 7.164], [9.483, 3.226, 11.21], [9.995, 7.915, 9.645], [9.26, 3.594, 5.68], [5.319, 1.043, 6.256], [2.609, 3.093, 9.113], [4.617, 0.439, 11.071], [3.291, 1.337, 11.297], [9.29, 6.03, 7.362], [9.034, 8.709, 5.653], [0.013, 8.662, 5.003], [8.076, 6.075, 6.28], [2.578, 8.879, 5.343], [1.52, 6.485, 5.254], [8.101, 0.973, 5.756], [3.913, 4.896, 14.345], [2.422, 8.037, 11.522], [10.083, 8.239, 11.228], [1.034, 8.872, 11.592], [3.565, 8.89, 7.772], [4.25, 2.17, 5.86], [2.988, 1.541, 12.861], [7.93, 1.086, 11.788], [6.94, 5.555, 24.283], [1.114, 10.45, 20.802], [4.228, 5.792, 24.383], [4.604, 9.798, 20.51], [8.922, 8.303, 19.023], [3.557, 1.146, 20.099], [0.518, 9.75, 18.504], [4.344, 1.889, 24.422], [8.252, 0.44, 24.425], [10.579, 2.009, 19.021], [8.053, 3.963, 21.251], [9.985, 9.248, 20.541], [8.83, 8.958, 16.591], [7.009, 7.482, 23.597], [1.446, 3.748, 22.814], [5.306, 7.505, 24.816], [10.526, 3.672, 24.402], [10.384, 7.462, 21.008], [2.37, 2.959, 18.646], [1.885, 0.909, 18.941], [5.112, 6.245, 16.97], [4.869, 6.658, 15.21], [8.281, 1.5, 22.046], [4.064, 9.862, 18.35], [9.602, 9.262, 24.218], [2.565, 7.439, 21.614], [5.911, 6.598, 18.782], [6.9, 1.79, 16.274], [7.337, 2.246, 20.462], [8.068, 8.24, 24.99], [8.355, 6.365, 22.452], [9.218, 5.292, 23.977], [5.735, 2.138, 22.99], [4.028, 3.182, 19.847], [2.758, 2.298, 23.341], [4.938, 5.579, 22.568], [5.06, 8.567, 9.936], [2.374, 5.204, 23.82], [3.023, 0.181, 24.582], [8.527, 9.196, 22.508], [6.43, 4.06, 22.835], [10.111, 4.88, 19.127], [3.526, 9.934, 22.191], [2.875, 4.131, 21.199], [10.301, 6.952, 24.463], [4.217, 9.119, 24.052], [1.28, 4.752, 18.132], [0.19, 10.032, 16.64], [4.675, 3.839, 24.897], [5.536, 0.2, 24.543], [8.063, 3.479, 23.881], [3.789, 10.37, 15.261], [7.449, 6.209, 19.837], [9.165, 5.724, 20.649], [5.7, 3.227, 20.964], [9.429, 1.984, 23.76], [2.294, 5.963, 19.205], [0.25, 0.534, 24.37], [4.814, 5.048, 19.378], [2.581, 1.27, 14.803], [6.872, 0.299, 22.917], [3.539, 6.11, 20.699], [0.187, 3.52, 16.573], [2.921, 7.532, 24.278], [1.731, 0.402, 22.849], [4.822, 7.73, 20.048], [1.338, 7.009, 23.071], [5.842, 8.953, 22.649], [0.427, 2.046, 22.313], [0.106, 5.231, 22.31], [0.88, 8.978, 23.186], [6.196, 0.421, 20.823], [6.976, 4.237, 16.992], [6.38, 9.355, 12.043], [3.793, 2.68, 15.517], [9.296, 1.463, 18.472], [0.788, 6.531, 16.852], [8.203, 2.673, 18.42], [0.209, 3.069, 15.132], [5.556, 8.483, 15.434], [6.786, 5.857, 14.636], [9.555, 3.686, 14.384], [3.108, 4.047, 15.29], [1.813, 0.736, 16.835], [2.744, 4.708, 16.563], [0.414, 1.556, 14.833], [0.63, 6.248, 14.455], [2.833, 7.188, 15.367], [8.281, 5.319, 15.75], [5.787, 2.504, 18.453], [6.689, 8.664, 18.045], [1.342, 7.145, 15.588], [9.341, 1.001, 17.044], [7.916, 6.735, 17.3], [0.823, 8.58, 15.359], [8.62, 0.551, 19.495], [5.236, 10.06, 16.653], [8.149, 8.239, 17.73], [6.853, 2.741, 17.394]]}, "run_times": ["melt and quench of 2 cells with the learned potential PET-MAD, 64 runs (171 atoms): 2,550 to 6,141 s each on 4 vCPUs (AMD EPYC, Intel Xeon).", "r²SCAN relaxation, 126 runs (171 atoms): 370 to 3,231 s each on 16 vCPUs (AMD EPYC, Intel Xeon).", "HSE06 single point, 4 runs (171 atoms): 713 to 1,000 s each on 16 vCPUs (AMD EPYC)."]}